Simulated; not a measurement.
{"formula": "KHgBr", "space_group": "P4/nmm", "property": "band gap", "method": {"name": "HSE06, without phonons or spin–orbit coupling, but for the values that name the coupling", "program": "dft", "known_error": "In our tests HSE06 closed several narrow gaps, of up to 0.3 eV, and an optical one of 0.75 eV. A zero can also be false where the real crystal has a lower symmetry."}, "notes": ["The calculation keeps the crystal's symmetry, so it could miss a gap that needs orbitals or charges to order, or atoms to pair."], "structure": {"origin_choice": 2, "cell": {"a": 4.503, "c": 10.059}, "sites": [["K", "2c", 0.25, 0.25, 0.1607], ["Hg", "2c", 0.25, 0.25, 0.5025], ["Br", "2c", 0.25, 0.25, 0.8353]], "relaxed_in": "r²SCAN+rVV10", "starting_structure": "a calculated one from the Alexandria database"}, "values": {"band_gap_eV": 0.0, "band_gap_with_spin_orbit_eV": 0.0}, "ground_state": {"method": "r²SCAN+rVV10", "program": "dft", "energy_above_hull_meV_per_atom": 125, "band_gap_eV": 0.0, "band_gap_with_spin_orbit_eV": 0.0, "magnetic_order": "none"}, "notes_on_the_results": {"notes": ["When HSE06 is made self-consistent with spin–orbit coupling, any gap is still under 0.05 eV."]}, "run_times": {"this_property": ["HSE06 single point with band energies (6 atoms, 72 k-points, bands at 1 k-point): 19 s on 16 vCPUs (Intel Xeon).", "HSE06+SOC single point with band energies (6 atoms, 72 k-points, bands at 1 k-point): 1.9 min on 16 vCPUs (Intel Xeon).", "Together these used 35 vCPU-minutes."]}}